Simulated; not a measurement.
{"formula": "LuH3", "space_group": "P-3c1", "property": "optical response and colour of a metal", "method": {"name": "r²SCAN", "program": "dft", "known_error": "In our tests on 21 metals, its reflectance near 633 nm missed the measured one by 4 percentage points in the median, but by 19 to 28 in copper, TiN and AuAl₂, and in an earlier test by 38 in VN."}, "notes": ["The spectrum is that of independent particles, without local fields or spin–orbit coupling. The free electrons' damping isn't calculated, but taken as 0.1 eV. The transitions between bands are smeared by 0.1 eV, and their lifetimes, which would smooth peaks and dips, are left out.", "A reflectance is a flat surface's at normal incidence, and the colour is that of its mirror reflection in daylight. They and ε are means over polarisations. The film is free-standing and has that mean ε, and the sunlight is AM1.5G. The sphere is far smaller than the wavelength, and a value for a range is a mean over photon energy."], "caution": "Some of these results are doubtful; see the notes after them.", "structure": {"cell": {"a": 6.101, "c": 6.387}, "sites": [["Lu", "6f", 0.3381, 0, 0.25], ["H", "2a", 0, 0, 0.25], ["H", "4d", "1/3", "2/3", 0.1883], ["H", "12g", 0.0345, 0.3546, 0.9104]], "relaxed_in": "r²SCAN", "starting_structure": "a calculated one from the Materials Project"}, "values": {"unscreened_plasma_energy_of_free_electrons_eV": null, "polarisation_of_plasmon_and_onset": "none, as they are those of the mean ε", "lowest_plasmon_eV": null, "interband_onset_eV": 1.94, "reflectance_percent": {"450 nm": 32, "550 nm": 28, "633 nm": 27, "650 nm": 27}, "permittivity_at_633_nm": {"ε1": 9.8, "ε2": 1.1}, "interband_ε2": {"0.5 eV": 0.0, "0.75 eV": 0.0, "1 eV": 0.0, "1.25 eV": 0.01, "1.5 eV": 0.01, "2 eV": 1.3, "3 eV": 7.8, "5 eV": 6.6}, "colour_CIELAB": {"L*": 60, "a*": 1, "b*": -5, "C*": 5}, "sunlight_absorbed_by_an_opaque_piece_percent": 75, "daylight_through_a_10_nm_film_percent": 68, "width_of_hyperbolic_range_eV": 0.0, "absorption_of_a_small_sphere_in_water_um2_per_um3": {"400 to 700 nm": 4.8, "700 to 1350 nm": 0.05}, "mean_interband_ε2_from_800_to_2500_nm": 0.0}, "ground_state": {"method": "r²SCAN", "program": "dft", "energy_above_hull_meV_per_atom": 0, "magnetic_order": "none"}, "notes_on_the_results": {"notes": ["In this method it is a semimetal, whose few free carriers depend on how the Fermi level is smeared. Their plasma energy comes out about 0.8 eV (0.9 across c and 0.8 along c), which is too rough to count as a value, and the plasmon gets none either.", "Up to 8 eV, the mean ε₂ of the transitions between bands has local peaks of 8.6 at 3.0 eV and 7.5 at 4.4 eV. It first reaches 1 at 1.94 eV.", "At 633 nm, depending on the polarisation, it reflects 26% across c and 29% along c, a contrast of 3 points.", "Between 0.5 and 5 eV, a small sphere of it in water absorbs with its most prominent peak at 3.04 eV, where its cross-section for each volume is 14 μm² per μm³ and ε is 6.7 + 8.1i for the polarisation that absorbs most. By 5 eV that cross-section has risen further, to 38. The sphere's plasmon needs ε₁ near −3.5 and a small ε₂.", "The remaining notes are on the crystal's structure and ground state.", "The ground state's bands, in r²SCAN, touch or overlap only slightly, and that functional can close a real gap."]}, "run_times": {"this_property": ["r²SCAN single point with independent-particle optics (24 atoms, 336 k-points, 104 empty bands): 25 min on 16 vCPUs (AMD EPYC)."]}}